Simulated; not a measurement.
{"film": "amorphous sp²-bonded BN", "guest": "Al", "charge": "+1", "method": "Plane-wave PAW DFT in our DFT code, at Γ, in fixed periodic cells with one added atom of the guest. Many starts were proposed by a learned potential, and r²SCAN found every structure here, with a cutoff of 330 eV, coarse grids and a held total spin. Energies are single points at those structures, with a free spin and the program's search for lower electronic states, in r²SCAN, r²SCAN+rVV10 and PBEsol at 570 eV, and in HSE06 and DD-PBE0 at 510 eV. (The cutoffs are smooth, and the program's warnings quote their upper ends, 10% higher.) Another method may prefer another site, spin or path than r²SCAN's. DD-PBE0 is PBE0 with 1/ε∞ of exact exchange, here 0.27. A full shell with a wide gap was tested for a magnetic state only in r²SCAN. There is no spin–orbit coupling, and no thermal or zero-point term. A cell's highest filled and lowest empty Kohn–Sham levels are given where they lie at the guest, shifted for its images, which can put them outside the gap.", "cells": "The film is modelled by 5 periodic cells, with no surface, which were chosen from 12 for a low energy and a wide gap. Each was built from chosen groups, with no dangling bond, by Wooten, Winer and Weaire's bond switching on our own rough springs, at a chosen 2.1 g/cm³, so its chemistry is assumed, and a deposited film has more defects. The learned potential PET-MAD-S 1.6 then relaxed each, with or without a brief anneal, and kept whichever of 20 or more local disturbances lowered it, and r²SCAN+rVV10 relaxed it to zero stress. This record uses 3 of them.", "check_against_measurements": "This film and charge haven't been checked. In the method's main check, which it missed, singly charged ions' barriers in SiO₂ and As₂Se₃ were about a quarter too low. Six looser comparisons were from 56% too low to 31% too high, and four disputed or doubtful measurements were missed by factors of 2 to 9.", "known_errors": "Cells' barriers scatter by a median 21% of their mean. A missed chain leaves a barrier too high, and a missed site too low. Searched twice as hard from another seed, 11 barriers under 2.8 eV moved by a mean of 7% (37% at worst). Higher ones are usually too high: 11 moved by a mean of 12% (39% at worst), mostly downwards. The RPA, at r²SCAN's structures, differed from 113 full shells' barriers by a mean of 4%, and VASP's r²SCAN from 14 barriers by 1%. In cells four times as large, 9 barriers at charge +1 moved by a mean of 1.4%, and 3 other saddles weren't found again. Real films have rarer and deeper traps, and other defects, than a few small cells do.", "film_alone": {"atoms_in_a_cell": {"B": 66, "N": 66}, "density_g_per_cm3": 2.14, "r²SCAN_permittivity_at_Γ_as_a_median_of_three_cells": {"static": 5.74, "optical": 3.69}, "gap_at_Γ_eV": {"r²SCAN": 2.53, "r²SCAN+rVV10": 2.5, "PBEsol": 1.99, "HSE06": 3.39, "DD-PBE0": 4.33}, "flaws_summed_over_these_cells": {"B with 4 bonds": 2}}, "definitions": "A cell's barrier is the highest top on the lowest chain of hops found that takes the guest from its lowest site to a site at least 10 Å away, and counts from the lowest site. The search, in r²SCAN, pulled the guest from the low sites in many directions, ran elastic bands between some of them, converged the saddles that mattered, and relaxed to both sides of each. The other methods were run only at the first site and r²SCAN's one or two highest tops, so they can miss their own highest. It's that atom's own barrier, with no field and no other defect. The charge is the whole cell's, and the barrier has no correction for its images. The film's strain energy is that of its atoms as they stand, with the guest taken away, over the untouched film. Its lasting change compares the last site with the first, each emptied and relaxed. Two of the film's atoms count as bonded up to 0.33 Å over their covalent radii's sum, unless both are Si, Ge, B or P and they share two or more N, O or C neighbours. A bond is listed as broken or made only if their distance also changes by over 0.5 Å, and a metal's contacts with metals, Si or Ge aren't listed.", "this_charge's_mean_energy_over_the_stablest_at_mid-gap_eV": {"r²SCAN": 0.0, "HSE06": 0.0}, "methods_spread_percent_of_r²SCAN's": 14, "methods_agree_on_the_cells'_order": true, "rates": {"about": "log₁₀ of the rate a second of such a move, from each method's mean barrier, with an assumed prefactor of 10¹³ a second, no field, and the film and the charge unchanged. An error of 0.2 eV is 1.5 powers of ten at 400 °C.", "100 °C": {"r²SCAN": -60.9, "r²SCAN+rVV10": -59.9, "PBEsol": -52.6, "HSE06": -62.2, "DD-PBE0": -63.2, "r²SCAN's_slowest_and_fastest_cells": [-76.8, -44.4]}, "400 °C": {"r²SCAN": -28.0, "r²SCAN+rVV10": -27.4, "PBEsol": -23.4, "HSE06": -28.7, "DD-PBE0": -29.2, "r²SCAN's_slowest_and_fastest_cells": [-36.8, -18.8]}}, "by_cell": {"cell 1": {"search": "17 paths that a learned potential proposed, 472 pulls (146 of them drawing together atoms of the film that had lost a bond) and 18 bands met 230 sites and 38 converged saddles, in 40,352 force calls, of which the last 7,809 gained little or nothing. It had gone on from a lower site that was found after it first ended.", "r²SCAN": {"lowest_site": {"film's_bonds_changed": {"broken": {"B–N": 8}, "made": {"B–B": 2, "B–N": 9}}, "neighbours_Å": "N 1.80, N 1.82, N 1.85, N 2.02", "guest's_Bader_charge_e": 2.51, "cell's_moment_μB": 0, "film's_strain_energy_eV": 3.51, "atoms_within_3.6_Å_of_the_guest_xyz": "N -1.76 0.24 0.32; N 1.20 0.81 1.10; N 0.65 -0.15 -1.73; N 1.09 -1.58 0.63; B 1.97 -0.32 1.05; B -2.45 0.29 -0.92; B -0.35 0.47 -2.57; B 1.28 -2.36 -0.61; B 1.06 2.18 1.44; N -1.74 0.68 -2.14; B 2.05 -0.59 -2.03; B 0.52 -2.34 1.74; B -2.49 0.66 1.49; N -1.69 1.04 2.67; N 1.29 3.24 0.47; N 3.39 -0.42 0.92; N 0.36 -3.37 -1.02"}, "highest_top": {"distance_from_the_lowest_site_Å": 3.1, "film's_bonds_changed_since_then": {"broken": {"B–B": 1, "B–N": 4}, "made": {"B–N": 5}}, "neighbours_Å": "N 1.85, N 2.12", "guest's_Bader_charge_e": 1.63, "cell's_moment_μB": 0.0, "guest's_Hirshfeld_moment_μB": 0.6, "lowest_empty_level": {"over_the_film's_valence_edge_eV": 0.67, "share_on_the_guest": 0.54}, "film's_strain_energy_eV": 2.51, "atoms_within_3.6_Å_of_the_guest_xyz": "N 0.15 1.84 0.13; N 1.81 -0.43 -1.02; B 2.04 -1.49 0.03; B -0.50 2.35 -1.09; B 2.40 0.96 -0.66; N 2.04 -1.10 1.41; B -0.39 2.65 1.25; B 2.63 0.22 1.75; N 2.93 1.14 0.69; N -1.99 2.37 -1.11; B 1.93 -1.04 -2.46"}, "hops": [{"top_eV": 5.21, "neighbours_at_the_top_Å": "N 1.79, N 1.92, N 1.98, N 2.22, B 2.40", "next_site_eV": 4.43, "neighbours_there_Å": "N 1.83, N 1.89, N 1.93, N 1.95, B 2.26", "guest_moves_Å": 2.5, "film's_largest_move_Å": 2.0, "lesser_sites_passed": 1}, {"neighbours_at_the_top_Å": "N 1.78, N 1.84, N 1.86, N 2.02, B 2.23", "next_site_eV": 1.68, "neighbours_there_Å": "N 1.85, N 1.90, N 1.97, N 2.06", "guest_moves_Å": 1.8, "film's_largest_move_Å": 1.6}, {"top_eV": 6.65, "neighbours_at_the_top_Å": "N 1.85, N 2.12", "next_site_eV": 5.47, "neighbours_there_Å": "N 1.91", "guest_moves_Å": 4.3, "film's_largest_move_Å": 1.3, "lesser_sites_passed": 3}, {"top_eV": 6.44, "top_is": "the highest point of a pull or a band, as no saddle converged", "neighbours_at_the_top_Å": "none (the nearest is N at 2.78)", "next_site_eV": 4.81, "neighbours_there_Å": "N 1.88", "guest_moves_Å": 0.7, "film's_largest_move_Å": 1.2}, {"top_eV": 6.52, "neighbours_at_the_top_Å": "N 2.24", "next_site_eV": 4.95, "neighbours_there_Å": "N 1.87, N 2.18, B 2.42", "guest_moves_Å": 6.1, "film's_largest_move_Å": 1.3, "lesser_sites_passed": 3}, {"top_eV": 5.34, "neighbours_at_the_top_Å": "N 1.88, N 2.46, B 2.46, B 2.50, N 2.52", "next_site_eV": 5.14, "neighbours_there_Å": "N 1.83, N 2.11, B 2.13, N 2.24", "guest_moves_Å": 2.1, "film's_largest_move_Å": 0.9}], "film's_bonds_changed_at_the_end": {"broken": {"B–B": 2, "B–N": 4}, "made": {"B–N": 6}}, "lasting_change_in_the_film_eV": -2.23}}, "cell 2": {"search": "9 paths that a learned potential proposed, 419 pulls (158 of them drawing together atoms of the film that had lost a bond) and 10 bands met 178 sites and 43 converged saddles, in 26,100 force calls, of which the last 7,303 gained little or nothing.", "r²SCAN": {"lowest_site": {"film's_bonds_changed": {"broken": {"B–N": 6}, "made": {"B–N": 4, "B–B": 1}}, "neighbours_Å": "N 1.76, N 1.81, N 1.82", "guest's_Bader_charge_e": 2.48, "cell's_moment_μB": 0, "film's_strain_energy_eV": 2.59, "atoms_within_3.6_Å_of_the_guest_xyz": "N 1.61 -0.52 -0.49; N -0.69 1.62 -0.43; N -1.16 -1.17 0.77; B -1.63 -1.31 -0.55; B 2.47 -0.46 0.64; B -0.65 -1.96 -1.82; B -1.88 -0.63 1.91; B -0.46 2.15 -1.75; B -0.24 0.14 -2.83; B 2.31 -0.10 -1.70; B -1.58 2.37 0.39; N 0.49 1.40 -2.63; N 0.17 -1.28 -2.79; N -2.91 -0.84 -0.89; N 2.19 -1.56 1.67; N -1.75 0.32 -2.88; N -1.34 2.57 1.81; N -2.83 0.55 1.92; N 2.83 1.24 -1.72"}, "highest_top": {"distance_from_the_lowest_site_Å": 4.5, "film's_bonds_changed_since_then": {"broken": {"B–N": 2, "B–B": 1}, "made": {"B–N": 5}}, "neighbours_Å": "N 2.16, N 2.26, B 2.37, B 2.60", "guest's_Bader_charge_e": 1.41, "cell's_moment_μB": 0.0, "guest's_Hirshfeld_moment_μB": 0.17, "film's_strain_energy_eV": -1.92, "atoms_within_3.6_Å_of_the_guest_xyz": "N 0.94 1.23 1.51; N -1.57 1.55 0.48; B 0.27 0.93 -2.16; B 0.40 0.17 2.42; N 2.15 -0.99 -0.87; B -0.53 2.48 -0.09; B 1.20 -2.06 -1.03; N 0.01 2.23 -1.39; N -0.87 0.12 -2.65; B -1.86 1.08 1.83; N 0.11 -2.09 -1.95; N -1.04 0.32 2.70; B -0.97 -1.31 -2.48; B 2.88 -0.69 0.31; B 2.42 1.17 1.62; B 2.38 -0.37 -2.20; N 1.21 -0.89 2.96; N 3.19 0.76 0.51; N 1.61 0.66 -2.86; B 0.69 2.74 1.83; N 1.05 -3.26 -0.30; B -2.98 1.94 0.32; N -0.05 3.49 0.88"}, "hops": [{"top_eV": 1.71, "neighbours_at_the_top_Å": "N 1.73, N 1.74, N 1.91, N 2.42, B 2.47", "next_site_eV": 1.11, "neighbours_there_Å": "N 1.75, N 1.78, N 1.83, N 2.10", "guest_moves_Å": 1.5, "film's_largest_move_Å": 1.9, "lesser_sites_passed": 2}, {"top_eV": 3.87, "top_is": "the highest point of a pull or a band, as no saddle converged", "neighbours_at_the_top_Å": "N 1.77, N 1.81, N 1.81, N 2.21", "next_site_eV": 3.34, "neighbours_there_Å": "N 1.76, N 1.83, N 1.87, N 1.88", "guest_moves_Å": 0.4, "film's_largest_move_Å": 1.6, "lesser_sites_passed": 3}, {"top_eV": 3.96, "neighbours_at_the_top_Å": "N 1.85, N 2.09, N 2.10, N 2.17, B 2.33", "next_site_eV": 2.29, "neighbours_there_Å": "N 2.02, N 2.35, N 2.46", "guest_moves_Å": 1.6, "film's_largest_move_Å": 1.1}, {"top_eV": 4.25, "neighbours_at_the_top_Å": "N 2.16, N 2.26, B 2.37, B 2.60", "next_site_eV": 3.02, "neighbours_there_Å": "N 1.85, N 1.95, N 1.96, N 2.06, N 2.35", "guest_moves_Å": 4.1, "film's_largest_move_Å": 0.4, "lesser_sites_passed": 1}, {"top_eV": 3.21, "neighbours_at_the_top_Å": "N 1.91, N 2.11, N 2.19, N 2.21", "next_site_eV": 1.74, "neighbours_there_Å": "N 1.91, N 1.93, B 2.10", "guest_moves_Å": 1.9, "film's_largest_move_Å": 0.8, "lesser_sites_passed": 1}, {"top_eV": 3.32, "neighbours_at_the_top_Å": "N 2.15, N 2.33, B 2.38, N 2.48", "next_site_eV": 2.87, "neighbours_there_Å": "N 2.13, N 2.21", "guest_moves_Å": 2.9, "film's_largest_move_Å": 0.9}], "film's_bonds_changed_at_the_end": {"broken": {"B–N": 2, "B–B": 1}, "made": {"B–N": 5}}, "lasting_change_in_the_film_eV": -4.24}}, "cell 3": {"search": "8 paths that a learned potential proposed, 782 pulls (327 of them drawing together atoms of the film that had lost a bond) and 15 bands met 325 sites and 67 converged saddles, in 56,088 force calls, of which the last 14,697 gained little or nothing.", "r²SCAN": {"lowest_site": {"film's_bonds_changed": {"broken": {"B–N": 11}, "made": {"B–B": 1, "B–N": 12}}, "neighbours_Å": "N 1.80, N 1.84, N 1.89, N 1.99", "guest's_Bader_charge_e": 2.51, "cell's_moment_μB": 0, "film's_strain_energy_eV": -2.15, "atoms_within_3.6_Å_of_the_guest_xyz": "N 0.03 0.75 -1.64; N 1.09 0.14 1.47; N -1.48 -1.11 0.39; N -1.53 1.27 0.09; B -2.12 0.13 0.80; B -1.24 1.35 -1.37; B -1.23 -1.89 1.50; B 0.63 -0.32 2.69; B 2.40 0.77 1.38; B 1.66 2.45 -0.51; N -0.68 -1.07 2.78; N 2.59 1.61 0.22; B 0.60 1.66 -2.56; B -1.76 2.53 0.80; N 0.45 -2.78 -1.89; N 0.78 3.36 0.22; N -2.74 0.31 2.12; N -0.92 2.80 1.94; N 1.76 2.39 -2.03"}, "highest_top": {"distance_from_the_lowest_site_Å": 5.4, "film's_bonds_changed_since_then": {"broken": {"B–N": 1}, "made": {"B–N": 3}}, "neighbours_Å": "N 1.85, N 1.88, N 1.99, N 2.20", "guest's_Bader_charge_e": 2.48, "cell's_moment_μB": 0, "lowest_empty_level": {"over_the_film's_valence_edge_eV": 1.42, "share_on_the_guest": 0.33}, "film's_strain_energy_eV": -1.65, "atoms_within_3.6_Å_of_the_guest_xyz": "N -1.01 -1.23 -0.93; N -0.23 1.86 -0.14; N 0.64 -1.74 0.72; N 0.58 0.44 -2.07; B 0.75 1.65 -1.27; B -0.71 -2.12 0.17; B 0.22 -1.09 -2.01; B -0.46 1.90 1.38; N -1.77 1.36 1.64; N 1.44 -1.93 -1.66; B 1.30 -2.59 -0.44; B -1.38 2.48 -1.04; B 0.81 -2.18 2.16; B -2.32 -1.52 -1.56; N 0.51 2.28 2.42; N 3.38 -0.05 -0.47; N 1.71 2.56 -1.55; N 2.78 1.50 1.43; N -1.51 -3.08 0.71; B -2.89 1.92 0.80"}, "hops": [{"top_eV": 4.24, "neighbours_at_the_top_Å": "N 1.88, N 1.99, N 2.02", "next_site_eV": 3.93, "neighbours_there_Å": "N 1.86, N 2.02, N 2.03, N 2.03, B 2.22", "guest_moves_Å": 2.8, "film's_largest_move_Å": 0.9, "lesser_sites_passed": 1}, {"top_eV": 5.01, "neighbours_at_the_top_Å": "N 1.91, N 1.93, N 1.95", "next_site_eV": 4.48, "neighbours_there_Å": "N 1.90, N 1.97, N 2.03, N 2.12", "guest_moves_Å": 1.4, "film's_largest_move_Å": 1.9, "lesser_sites_passed": 1}, {"top_eV": 4.79, "top_is": "the highest point of a pull or a band, as no saddle converged", "neighbours_at_the_top_Å": "N 1.89, N 1.97, N 2.02, N 2.11, B 2.20, N 2.49", "next_site_eV": 4.45, "neighbours_there_Å": "N 1.86, N 1.90, N 1.99, N 2.04, B 2.28", "guest_moves_Å": 1.2, "film's_largest_move_Å": 0.9, "lesser_sites_passed": 1}, {"neighbours_at_the_top_Å": "N 1.85, N 1.88, N 1.99, N 2.20", "next_site_eV": 2.29, "neighbours_there_Å": "N 1.77, N 1.84, N 1.97, N 2.04", "guest_moves_Å": 3.6, "film's_largest_move_Å": 0.6, "lesser_sites_passed": 1}, {"top_eV": 5.08, "top_is": "the highest point of a pull or a band, as no saddle converged", "neighbours_at_the_top_Å": "N 1.77, B 2.20, N 2.24, N 2.24", "next_site_eV": 1.92, "neighbours_there_Å": "N 1.74, N 1.79, N 1.90", "guest_moves_Å": 3.7, "film's_largest_move_Å": 1.0}], "film's_bonds_changed_at_the_end": {"made": {"B–N": 1}}, "lasting_change_in_the_film_eV": 0.62}}}, "doubts": ["Some of these results are doubtful; see the notes after them."], "notes_on_the_results": {"doubts": ["At the highest top in cell 1, in PBEsol, a hole lies in the film, or in a new bond between its anions.", "At the highest top in cell 1, in r²SCAN, r²SCAN+rVV10, HSE06 and DD-PBE0, much of the spin lies in the film, away from the guest.", "At the highest top in cell 1, the state in r²SCAN, r²SCAN+rVV10, PBEsol, HSE06 and DD-PBE0 has opposite spins on different atoms, but the structure was found without spin.", "In cell 1 the single points put the barrier far from the search's own, so an electronic state probably differs.", "At the lowest site in cell 3, in PBEsol, an electron lies in the film, away from the guest."]}, "run_times": ["further relaxations at one charge, in r²SCAN at the searches' cutoff, in our DFT code, 3 runs (133 atoms): 739 to 1,426 s each on 8 vCPUs (AMD EPYC).", "a stretch of the search for hops, in r²SCAN at the searches' cutoff, in our DFT code, 16 runs (133 atoms): 2,079 to 7,905 s each on 8 vCPUs (AMD EPYC, Intel Xeon).", "searches for saddles and their ends with a learned potential, and not DFT, 8 runs (133 atoms): 344 to 803 s each on one shared H100.", "saddles from proposed paths, in r²SCAN at the searches' cutoff, in our DFT code, 3 runs (133 atoms): 5,359 to 6,454 s each on 8 vCPUs (AMD EPYC, Intel Xeon).", "bands that could complete a lower chain, in r²SCAN at the searches' cutoff, in our DFT code, 4 runs (133 atoms): 16 to 72 s each on one H100.", "relaxations of the film with the guest taken out, in r²SCAN at the searches' cutoff, in our DFT code, 4 runs (132 atoms): 171 to 1,340 s each on 4 vCPUs (AMD EPYC, AMD EPYC 9755, Intel Xeon).", "single points in r²SCAN, with the search for lower states, in our DFT code, 13 runs (132 to 133 atoms): 116 to 1,850 s each on 8 vCPUs (AMD EPYC, AMD EPYC 9755, Intel Xeon, Intel Xeon 6975P-C).", "a stretch of the search for hops, in r²SCAN at the searches' cutoff, in our DFT code, 4 runs (133 atoms): 265 to 2,633 s each on one H100.", "saddles from proposed paths, in r²SCAN at the searches' cutoff, in our DFT code (133 atoms): 198 s on one H100.", "single points in r²SCAN, then r²SCAN+rVV10, then PBEsol, with the search for lower states, in our DFT code, 7 runs (133 atoms): 87 to 496 s each on 8 vCPUs (AMD EPYC, AMD EPYC 9755, Intel Xeon).", "single points in HSE06, then DD-PBE0, with the search for lower states, in our DFT code, 5 runs (133 atoms): 13 to 32 s each on one H100.", "single points in HSE06, then DD-PBE0, with the search for lower states, in our DFT code, 2 runs (133 atoms): 11 to 28 s each on one H200."]}